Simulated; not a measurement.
{"material": "amorphous Hf₇₆Y₁₆Al₈ oxide", "family": "amorphous high-κ oxides", "design": {"base": "Hf", "second": "Al", "second_percent": 8, "third": "Y", "third_percent": 16, "fourth": null, "fourth_percent": 0, "nitrogen": 0}, "nominal_atomic_percent": {"Al": 2.78, "Hf": 26.39, "O": 65.28, "Y": 5.56}, "method": "One cell of this glass, which learned potentials quenched from the melt and DFT then relaxed. One cell's values scatter about the glass's. Springs kept the hot anions from pairing. So fast a quench leaves more disorder than a real glass has, and the composition may really crystallise or unmix. VASP then calculated the cells in r²SCAN+rVV10 at one k-point, without spin. A cell counts as relaxed if no force is over 0.15 eV/Å. A learned potential proposes how the ions follow a strain or a field, and directions in which it slides are pinned. That can leave one cell's modulus a fifth too high. The moduli are Voigt's averages, an upper bound. Neighbours are counted within 1.32 times the cation's usual distance to its three nearest anions, and their means are over the cations. The mean bond length averages each kind of bond's median. The formation energy is from the elements' crystals and molecules, whose runs had their own cutoff and k-meshes, with no correction. The electrons' responses are plain r²SCAN's. The spectrum is of independent electrons on a finer mesh, with the empty bands raised by HSE06's shift. Tauc's line is fitted where α is 30,000 to 200,000 per cm, and no gap is given where it ends well below the cells' lowest transitions. The index is at 633 nm, from ε∞ in a finite field, with that spectrum's dispersion.", "check_against_measurements": {"summary": "Against measurements on dense films and bulk glasses of oxides and oxynitrides, this method's mean error, and its root-mean-square error in a change, were: density 1% low and 5% (45 cases); Young's modulus 18% low and 21% (29 cases); index 1% high and 3% (34 cases); dielectric constant κ 3% low and 37% (76 cases); Tauc gap 13% low and 23% (31 cases, and 1 with no value). Over amorphous materials of all sorts, they were 1% high and 2% for 50 bond lengths, and 1% high and 13% for 53 coordination numbers. No formation energy or thermal conductivity was compared.", "properties": {"density": {"bar": "met", "least_change_taken_as_resolved": "12%"}, "Young's modulus": {"bar": "missed, with an error in a change of 21% (23% among films), against a bar of 11% and 64% for predicting no change", "least_change_taken_as_resolved": "26%"}, "refractive index": {"bar": "missed, with an error in a change of 4.1% among films, against a bar of 3.5% and 19% for predicting no change", "least_change_taken_as_resolved": "7%"}, "dielectric constant κ": {"bar": "missed, with an error in a change of 37% (45% among films), against a bar of 15% and 90% for predicting no change", "least_change_taken_as_resolved": "57%"}, "Tauc gap": {"bar": "missed, with an error in a change of 23%, against a bar of 9% and 39% for predicting no change", "least_change_taken_as_resolved": "26%"}, "mean bond length": {"bar": "missed, with an error in a change of 2.7% among films, against a bar of 2% and 22% for predicting no change", "least_change_taken_as_resolved": "4%"}, "mean coordination number": {"bar": "missed, with an error in a change of 13% (15% among films), against a bar of 10% and 69% for predicting no change", "least_change_taken_as_resolved": "17%"}}}, "atoms_in_the_cell": {"Al": 3, "Hf": 26, "O": 64, "Y": 5}, "density_g_per_cm3": 8.541, "youngs_modulus_gpa": 143.019, "mean_coordination": 6.382, "mean_bond_length_angstrom": 2.116, "formation_energy_ev_per_atom": -3.71, "static_dielectric_constant": 18.521, "refractive_index": 2.054, "tauc_gap_ev": 5.733, "bulk_modulus_gpa": 109.417, "shear_modulus_gpa": 55.773, "electronic_dielectric_constant": 4.102, "hse06_gap_between_levels_at_gamma_ev": 5.634, "failures": [], "structure_from_the_learned_potential": {"cubic_cell_side_angstrom": 10.651, "positions_angstrom": {"Al": [[2.134, 4.851, 5.266], [4.436, 10.54, 3.399], [7.044, 10.512, 7.628]], "Hf": [[3.489, 2.852, 3.969], [9.546, 4.329, 7.187], [8.452, 1.988, 9.472], [6.835, 2.522, 4.904], [9.044, 4.725, 1.587], [5.335, 4.42, 2.058], [5.901, 7.871, 8.917], [9.402, 1.016, 6.24], [9.489, 8.641, 6.868], [9.388, 9.482, 10.113], [10.574, 6.834, 4.535], [7.435, 6.269, 4.23], [7.589, 9.62, 3.739], [2.085, 4.557, 1.128], [7.016, 7.593, 1.321], [2.589, 7.987, 10.553], [10.526, 3.379, 4.185], [5.114, 9.0, 5.816], [0.782, 9.314, 2.028], [2.672, 1.27, 0.641], [9.292, 1.123, 1.789], [2.518, 7.505, 6.761], [5.371, 2.085, 8.042], [3.728, 7.005, 3.462], [1.888, 0.682, 5.895], [3.365, 10.105, 8.506]], "O": [[6.63, 8.115, 4.833], [2.089, 8.308, 8.586], [9.733, 2.371, 7.832], [2.901, 9.585, 6.267], [3.354, 2.986, 1.926], [9.514, 5.319, 3.601], [7.644, 1.402, 0.773], [8.473, 6.341, 0.442], [6.755, 0.816, 9.109], [5.136, 0.03, 7.356], [3.883, 4.796, 4.492], [2.688, 5.463, 6.908], [9.355, 9.742, 1.664], [0.274, 10.323, 6.653], [4.165, 0.427, 1.769], [8.879, 3.03, 5.441], [1.945, 3.006, 10.434], [7.293, 4.775, 2.576], [6.811, 4.628, 5.267], [9.884, 0.786, 10.353], [5.838, 6.688, 10.639], [2.511, 8.151, 1.945], [9.687, 8.065, 8.758], [5.155, 2.655, 6.025], [1.031, 0.656, 1.893], [8.824, 10.43, 8.105], [6.376, 9.39, 2.071], [5.989, 6.143, 8.031], [8.78, 3.681, 10.498], [0.527, 7.618, 6.391], [5.714, 6.594, 2.86], [1.653, 4.014, 3.453], [1.967, 6.545, 4.52], [4.281, 7.11, 5.541], [0.258, 5.325, 1.176], [2.473, 1.188, 7.727], [0.234, 1.487, 4.845], [5.493, 2.795, 3.371], [9.885, 2.971, 2.343], [5.867, 10.629, 4.486], [8.156, 1.02, 3.52], [8.722, 9.86, 5.417], [7.395, 8.916, 10.295], [8.692, 5.587, 8.333], [3.198, 0.869, 4.284], [7.331, 1.202, 6.461], [3.608, 5.62, 1.888], [2.264, 3.001, 5.75], [4.201, 1.132, 9.708], [6.958, 8.78, 7.367], [2.227, 10.185, 10.341], [2.198, 6.042, 10.277], [7.082, 3.181, 8.312], [5.746, 3.767, 0.364], [4.361, 8.276, 7.679], [4.059, 8.932, 3.905], [4.326, 3.724, 8.323], [8.868, 6.976, 5.65], [8.273, 7.669, 2.953], [0.217, 8.593, 3.72], [0.392, 8.324, 0.263], [0.281, 4.84, 5.643], [0.439, 4.659, 8.35], [4.462, 8.941, 10.066]], "Y": [[4.954, 4.987, 6.533], [2.21, 3.442, 8.216], [6.946, 4.958, 9.625], [5.862, 0.126, 0.392], [10.433, 6.223, 9.729]]}}, "structure_relaxed_by_dft": {"cubic_cell_side_angstrom": 10.637, "positions_angstrom": {"Al": [[2.124, 4.839, 5.249], [4.442, 10.524, 3.393], [7.042, 10.494, 7.622]], "Hf": [[3.5, 2.838, 3.991], [9.509, 4.336, 7.162], [8.446, 1.988, 9.446], [6.825, 2.478, 4.885], [9.017, 4.718, 1.574], [5.306, 4.413, 2.058], [5.895, 7.864, 8.899], [9.397, 1.013, 6.226], [9.465, 8.615, 6.862], [9.373, 9.468, 10.099], [10.553, 6.817, 4.529], [7.416, 6.248, 4.228], [7.605, 9.595, 3.725], [2.073, 4.555, 1.136], [6.989, 7.57, 1.327], [2.594, 7.97, 10.548], [10.487, 3.381, 4.166], [5.118, 8.987, 5.806], [0.781, 9.302, 2.031], [2.685, 1.281, 0.636], [9.298, 1.122, 1.779], [2.517, 7.497, 6.751], [5.36, 2.077, 8.022], [3.713, 6.997, 3.457], [1.891, 0.679, 5.893], [3.353, 10.088, 8.5]], "O": [[6.633, 8.106, 4.819], [2.097, 8.286, 8.585], [9.721, 2.371, 7.811], [2.896, 9.566, 6.262], [3.362, 2.999, 1.93], [9.478, 5.303, 3.599], [7.647, 1.402, 0.766], [8.444, 6.337, 0.434], [6.75, 0.818, 9.095], [5.141, 0.009, 7.362], [3.883, 4.801, 4.461], [2.681, 5.454, 6.888], [9.334, 9.722, 1.674], [0.277, 10.309, 6.647], [4.163, 0.43, 1.769], [8.853, 3.024, 5.426], [1.935, 3.008, 10.427], [7.268, 4.785, 2.557], [6.794, 4.609, 5.254], [9.879, 0.786, 10.34], [5.804, 6.682, 10.62], [2.507, 8.144, 1.955], [9.682, 8.054, 8.751], [5.131, 2.631, 6.002], [1.028, 0.659, 1.893], [8.819, 10.416, 8.103], [6.373, 9.379, 2.073], [5.975, 6.139, 8.008], [8.768, 3.689, 10.462], [0.526, 7.606, 6.373], [5.701, 6.592, 2.863], [1.65, 3.996, 3.467], [1.957, 6.528, 4.5], [4.274, 7.106, 5.537], [0.25, 5.335, 1.2], [2.489, 1.195, 7.722], [0.254, 1.507, 4.853], [5.491, 2.778, 3.365], [9.872, 2.973, 2.318], [5.873, 10.635, 4.48], [8.172, 1.025, 3.536], [8.697, 9.844, 5.425], [7.383, 8.902, 10.285], [8.665, 5.596, 8.317], [3.199, 0.854, 4.281], [7.322, 1.196, 6.462], [3.596, 5.631, 1.872], [2.29, 3.005, 5.759], [4.194, 1.136, 9.704], [6.966, 8.763, 7.357], [2.232, 10.167, 10.334], [2.179, 6.023, 10.262], [7.077, 3.18, 8.284], [5.731, 3.756, 0.364], [4.354, 8.263, 7.667], [4.073, 8.919, 3.904], [4.327, 3.724, 8.312], [8.85, 6.95, 5.652], [8.269, 7.65, 2.948], [0.214, 8.591, 3.728], [0.405, 8.318, 0.268], [0.278, 4.832, 5.627], [0.42, 4.661, 8.318], [4.463, 8.94, 10.051]], "Y": [[4.942, 4.978, 6.52], [2.198, 3.452, 8.207], [6.916, 4.949, 9.604], [5.86, 0.123, 0.389], [10.413, 6.211, 9.715]]}}, "run_times": ["melt and quench on the learned potential PET-MAD-S 1.6 (with VASP's single points, to correct its pressure), 6 runs (98 atoms): 5,998 to 8,536 s each on 4 vCPUs (AMD EPYC).", "r²SCAN+rVV10 relaxation in VASP, 6 runs (98 atoms): 480 to 956 s each on 16 vCPUs (AMD EPYC).", "r²SCAN response to a field in VASP, 4 runs (98 atoms): 788 to 2,147 s each on 16 vCPUs (AMD EPYC, Intel Xeon).", "r²SCAN+rVV10 force constants in VASP, 4 runs (98 atoms): 726 to 1,003 s each on 16 vCPUs (AMD EPYC, Intel Xeon).", "r²SCAN+rVV10 elastic constants in VASP, 6 runs (98 atoms): 943 to 1,438 s each on 16 vCPUs (AMD EPYC).", "HSE06 levels in VASP, 4 runs (98 atoms): 186 to 471 s each on 16 vCPUs (AMD EPYC, Intel Xeon).", "r²SCAN optical spectrum in VASP, 4 runs (98 atoms): 691 to 908 s each on 16 vCPUs (AMD EPYC)."]}